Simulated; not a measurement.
{"formula": "Sr2ZnGe2O7", "space_group": "P-42_1m", "property": "electronic permittivity and Born charges", "method": {"name": "HSE06 perturbation theory, with the ions held, on the structure from r²SCAN", "program": "dft", "known_error": "In our tests of HSE06 on 19 crystals without moments, the electronic permittivity was typically 2% from the measured one, and at worst 35% too low."}, "notes": ["The indices and the reflectance, at normal incidence, hold well below the gap and above the vibrations, and the polarisability is by Clausius and Mossotti's relation. A single permittivity is a mean over directions, and the single index and the reflectance follow from the mean electronic permittivity. The principal indices are listed lowest first, and the birefringence is their spread.", "Tensors have x along a and y in the plane of a and b, and a Born tensor is that of the atom at its site's listed position, with a row for each direction of the field. An element's sites are numbered in the structure's order.", "The structure's stability wasn't tested in HSE06.", "The remaining notes are on the crystal's structure and ground state.", "The gap in r²SCAN is typically 20 to 30% too narrow, by our tests."], "structure": {"cell": {"a": 8.153, "c": 5.33}, "sites": [["Sr", "4e", 0.1651, 0.6651, 0.4932], ["Zn", "2a", 0, 0, 0], ["Ge", "4e", 0.3569, 0.8569, 0.0474], ["O", "2c", 0, 0.5, 0.8198], ["O", "4e", 0.3616, 0.8616, 0.7245], ["O", "8f", 0.082, 0.1787, 0.7932]], "relaxed_in": "r²SCAN", "starting_structure": "a measured one from the Crystallography Open Database"}, "values": {"electronic_permittivity": 2.91, "refractive_index": 1.71, "principal_refractive_indices": [1.706, 1.706, 1.71], "birefringence": 0.005, "reflectance_below_the_gap": 0.068, "electronic_polarisability_Å3_per_formula_unit": 16.5, "electronic_permittivity_tensor": [[2.91, 0, 0], [0, 2.91, 0], [0, 0, 2.93]], "born_charges_e": [{"site": "Sr", "mean": 2.48, "tensor": [[2.4, 0.28, -0.14], [0.28, 2.4, -0.14], [-0.01, -0.01, 2.65]]}, {"site": "Zn", "mean": 2.04, "tensor": [[2.31, -0.04, 0], [0.04, 2.31, 0], [0, 0, 1.5]]}, {"site": "Ge", "mean": 2.95, "tensor": [[3.0, 0.05, 0.03], [0.05, 3.0, 0.03], [-0.01, -0.01, 2.84]]}, {"site": "O1", "mean": -2.01, "tensor": [[-2.19, 0.79, 0], [0.79, -2.19, 0], [0, 0, -1.65]]}, {"site": "O2", "mean": -1.77, "tensor": [[-1.56, -0.1, -0.02], [-0.1, -1.56, -0.02], [0.01, 0.01, -2.18]]}, {"site": "O3", "mean": -1.84, "tensor": [[-1.7, -0.21, 0.1], [-0.29, -2.2, -0.07], [0.11, 0.04, -1.61]]}]}, "ground_state": {"method": "r²SCAN", "program": "dft", "energy_above_hull_meV_per_atom": 0, "magnetic_order": "none"}, "run_times": {"this_property": ["HSE06 single point (24 atoms, 8 k-points): 35 s on 16 vCPUs (AMD EPYC).", "HSE06 DFPT permittivity and Born charges with their ground state (24 atoms, 8 k-points): 3.3 min on 16 vCPUs (AMD EPYC).", "Together these used 62 vCPU-minutes."]}}